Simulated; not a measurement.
{"formula": "KTh2V3O12", "space_group": "C2/c", "property": "effective masses", "method": {"name": "r²SCAN without spin–orbit coupling or phonons, as the bare bands' conductivity masses, averaged over each edge's carriers at 300 K", "program": "The DFT code and BoltzTraP2 26.3.1"}, "notes": ["A carrier's mass is the harmonic mean over directions.", "The distance to the next band is the least at one k-point, among the states within 0.1 eV of the edge.", "A density-of-states mass gives the effective density of states at 300 K, and can lie under the conductivity mass where a band isn't parabolic.", "In reality an actinide's 5f bands are much changed by spin–orbit coupling and by correlation, which are left out, so the figures for any edge that is made of them are only a rough guide.", "Coordinates of k are in the reciprocal axes of the conventional cell.", "The remaining notes are on the crystal's structure and ground state.", "In a chromate or an alkali metal's vanadate, the gap in r²SCAN can be too wide, as four were by 15 to 23% in our tests."], "caution": "Some of these results are doubtful; see the notes after them.", "structure": {"cell": {"a": 18.538, "b": 7.121, "c": 8.12, "beta": 101.02}, "sites": [["K", "4e", 0, 0.118, 0.25], ["Th", "8f", 0.1537, 0.4074, 0.0356], ["V", "4e", 0, 0.6096, 0.25], ["V", "8f", 0.1894, 0.0821, 0.6843], ["O", "8f", 0.0313, 0.2636, 0.9253], ["O", "8f", 0.076, 0.4725, 0.2454], ["O", "8f", 0.1391, 0.1168, 0.1662], ["O", "8f", 0.1497, 0.2621, 0.5628], ["O", "8f", 0.2039, 0.1498, 0.8906], ["O", "8f", 0.2195, 0.4624, 0.324]], "relaxed_in": "r²SCAN", "starting_structure": "a calculated one from the Materials Project"}, "values": {"electron_mass_mₑ": 15, "electron_masses_by_direction_mₑ": {"at 32° from the normal to the ab plane": 9.2, "at 11° from [10−1]": 19, "along b": 27}, "electron_density_of_states_mass_mₑ": 12, "effective_density_of_conduction_states_at_300_K_per_cm3": 9.8e+20, "conduction_bottom_at": "zone-boundary point k = (1, 0, 0)", "distance_to_the_next_conduction_band_eV": 0.0, "hole_mass_mₑ": 4.9, "hole_masses_by_direction_mₑ": {"along b": 3.5, "at 3° from c": 4.3, "at 3° from the normal to the bc plane": 11}, "hole_density_of_states_mass_mₑ": 6.8, "effective_density_of_valence_states_at_300_K_per_cm3": 4.5e+20, "valence_top_at": "Γ", "distance_to_the_next_valence_band_eV": 0.0}, "ground_state": {"method": "r²SCAN", "program": "dft", "energy_above_hull_meV_per_atom": 0, "magnetic_order": "none"}, "notes_on_the_results": {"on_the_method": {"known_error": "We have no test on bands as narrow as its electrons' and holes', whose masses depend strongly on the functional, and whose real carriers often hop as small polarons."}}, "run_times": {"this_property": ["r²SCAN single point with band energies, 6 runs (36 atoms, 24 k-points): from 14 s (bands at 16 k-points) to 72 s (bands at 320 k-points) on 16 vCPUs (AMD EPYC), summing to 4.3 min.", "BoltzTraP2, band interpolation and Boltzmann transport (36 atoms, 20 bands, 503 irreducible k-points): 23 s on 4 vCPUs (AMD EPYC).", "Together these used 70 vCPU-minutes."]}}